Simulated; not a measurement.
{"formula": "Pb5(PO4)3Cl", "space_group": "P6_3/m", "property": "Bader charges", "method": {"name": "r²SCAN, with Bader's analysis of the density", "program": "our DFT code", "known_error": "In our tests on over 100 crystals, our DFT code's and VASP's mean charges of an element differed by 0.01 e in the median, and by about 0.3 e at most, in perchlorates, where our DFT code's match a calculation with all the electrons."}, "notes": ["A Bader charge is not an oxidation state: in a salt it's usually smaller, and in an alloy it also counts how the atoms share the space.", "Our own script averages the atoms' charges, and gives any maximum of the density on a bond between two like atoms of a non-metal or metalloid to those atoms.", "The values leave out spin–orbit coupling.", "The remaining notes are on the crystal's structure and ground state.", "The gap in r²SCAN is typically 20 to 30% too narrow, by our tests.", "With spin–orbit coupling a gap in r²SCAN is usually too narrow, so it needn't be nearer the real one than the gap without."], "caution": "The crystal's structure or ground state is in some doubt; see the notes after the results.", "structure": {"cell": {"a": 10.041, "c": 7.312}, "sites": [["Pb", "4f", "1/3", "2/3", 0.0053], ["Pb", "6h", 0.257, 0.0108, 0.25], ["P", "6h", 0.4108, 0.3778, 0.25], ["O", "6h", 0.1417, 0.6549, 0.25], ["O", "6h", 0.5279, 0.1186, 0.25], ["O", "12i", 0.0889, 0.3612, 0.5798], ["Cl", "2b", 0, 0, 0]], "relaxed_in": "r²SCAN", "starting_structure": "a measured one from the Crystallography Open Database"}, "values": {"mean_charges_e": {"Pb": 1.51, "P": 3.84, "O": -1.53, "Cl": -0.73}, "mean_basin_volumes_Å3": {"Pb": 21.0, "P": 2.9, "O": 15.0, "Cl": 25.8}}, "ground_state": {"method": "r²SCAN", "program": "our DFT code", "energy_above_hull_meV_per_atom": 0, "magnetic_order": "none"}, "notes_on_the_results": {"notes": ["The remaining notes are on the crystal's structure and ground state.", "The ground state's band edges weren't searched for again with spin–orbit coupling, so its gap with that may be too wide."]}, "run_times": {"this_property": ["Our DFT code, r²SCAN single point with Bader charges (42 atoms, 80 k-points): 40 s on 16 vCPUs (AMD EPYC)."]}}